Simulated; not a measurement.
{"formula": "Ca3In2Si3O12", "space_group": "Ia-3d", "property": "refractive index and optical absorption", "method": {"name": "r²SCAN by independent particles, moved to HSE06's gap, without excitons, local fields, phonons or spin–orbit coupling", "program": "dft", "known_error": "In our tests on 54 crystals with direct gaps over 1.2 eV, it missed the refractive index measured below the gap by 3% on average, while Abbe numbers were about a quarter too high, and absorption near the edge was often only half the measured."}, "notes": ["The remaining notes are on the crystal's structure and ground state.", "The gap in r²SCAN is typically 20 to 30% too narrow, by our tests."], "values": {"refractive_index_at_long_wavelengths": 1.75, "electronic_permittivity": 3.07, "refractive_index_at_589_nm": 1.77, "abbe_number": 61, "onset_of_direct_absorption_at_1_per_μm_eV": 6.34, "onset_above_band_gap_eV": 0.68, "onset_of_direct_absorption_at_10_per_μm_eV": 6.89, "direct_absorption_at_589_nm_per_μm": 0, "efficiency_of_an_ideal_solar_cell_0.5_μm_thick_by_direct_absorption_percent": 0.0}, "measured": ["Measured: refractive index 1.775 (at 589 nm)."], "structure": {"cell": {"a": 12.331}, "sites": [["Ca", "24c", 0.125, 0, 0.25], ["In", "16a", 0, 0, 0], ["Si", "24d", 0.375, 0, 0.25], ["O", "96h", 0.0404, 0.0528, 0.6611]], "relaxed_in": "r²SCAN", "starting_structure": "a calculated one from the Materials Project"}, "ground_state": {"method": "r²SCAN", "program": "dft", "energy_above_hull_meV_per_atom": 0, "magnetic_order": "none"}, "notes_on_the_results": {"notes": ["Every transition is moved up by 1.09 eV, which makes the least direct gap 5.67 eV, as in HSE06. That is also its band gap, to within 0.02 eV.", "The transition across r²SCAN's least direct gap, at Γ, is forbidden or nearly so: its Kane energy 2|p|²/m is under 0.01 eV. The first transition at that point whose mean Kane energy is 1 eV or more lies 0.73 eV higher.", "Direct absorption that is under 1 per μm, but can still matter in a thick piece, begins at the least direct gap of 5.67 eV.", "Up to 13 eV, the mean ε₂, smoothed, has peaks of 2.0 at 8.1 eV and 4.8 at 10.6 eV.", "The onsets share the error of HSE06's gap. In our tests on crystals other than halides to which it gave 4 to 6 eV, HSE06 missed 14 measured band gaps by 0.4 eV on average, nearly always too narrow, and 28 edges of absorption by as much, either way."]}, "run_times": {"this_property": ["HSE06 single point with band energies (80 atoms, 2×2×2 k-mesh, bands at 1 k-point): 86 s on 32 vCPUs (AMD EPYC).", "r²SCAN single point with independent-particle optics, 2 runs (80 atoms, 3×3×3 k-mesh): 37 s (1 k-point for the optics, 198 empty bands) and 11 min (272 empty bands) on 16 vCPUs (AMD EPYC).", "Together these used 3.9 vCPU-hours."]}}